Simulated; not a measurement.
{"title": "HF breaking the last Ge–Ge back bond of (*Ge)GeF₃, on Ge(111), with one H on each top Ge atom", "sort": "cleavage of the last back bond", "process": "chemical etching, by neutral molecules or atoms in a vacuum, with no ions, light or solvent", "equation": "(*Ge)GeF₃ + HF(g) → *GeH + GeF₄(g)", "notation": "A star marks an atom that is bound to the rest of the solid, a dot a dangling bond, and (g) one molecule or atom in the gas.", "surface": "Ge(111), with one H on each top Ge atom. In place of one H, a further Ge atom with F, F and F was bound to the surface.", "molecules": ["HF, hydrogen fluoride"], "series": [{"series": "A molecule breaks one of a surface atom's bonds (the proton's relay: none; the surface: Ge(111), with one H on each top Ge atom; the site: 1; the bond: to *Ge (a back bond); the atom's end groups: F₃; the atom's bonds to the solid: 1; the added atom: Ge)", "what_changes": "the etchant", "here": "HF"}, {"series": "A molecule breaks one of a surface atom's bonds (the etchant: HF; the surface: Ge(111), with one H on each top Ge atom; the site: 1; the bond: to *Ge (a back bond); the atom's end groups: F₃; the atom's bonds to the solid: 1; the added atom: Ge)", "what_changes": "the proton's relay", "here": "none"}, {"series": "A molecule breaks one of a surface atom's bonds (the etchant: HF; the proton's relay: none; the surface: Ge(111), with one H on each top Ge atom; the site: 1; the bond: to *Ge (a back bond); the atom's bonds to the solid: 1; the added atom: Ge)", "what_changes": "the atom's end groups", "here": "F₃"}, {"series": "A molecule breaks one of a surface atom's bonds (the etchant: HX; the proton's relay: none; the surface: Ge(111), with one H on each top Ge atom; the site: 1; the bond: to *Ge (a back bond); the atom's end groups: X₃; the atom's bonds to the solid: 1; the added atom: Ge)", "what_changes": "the halogen X", "here": "F"}], "method": {"slab": "The slab was cut from the bulk crystal, with 3 bilayers and an H-capped back. The lowest bilayer and its H are held. For this record DFT relaxed all but the 27 held atoms of the slab's 75 (Ge₅₅H₁₇F₃), in a periodic cell of 12.00 by 12.00 Å at 120° (1.25 nm²) that is 27.5 Å high. The cell's sides and the held atoms' places were set beforehand, with our DFT code, another plane-wave PAW code.", "dft": "Plane-wave PAW DFT in VASP 6.6.1, with a cutoff of 500 eV, a 2×2 mesh of k-points shifted from Γ by 0.5 and 0.5 of a step, Gaussian smearing of 0.01 eV and a dipole correction. Each gas is one molecule in a box, at the same cutoff. The PAW datasets are VASP's F_GW_new, Ge_GW, Ge_d and H_GW, whose projectors are applied in real space on slabs. Of an element's two, the one with the d shell as valence is for its atoms in the bonds that the search named, those that leave, those bound to N, O or F before the step, and a gas's. Structures were converged on r²SCAN+rVV10's own forces, to 0.045 eV/Å unless a doubt says otherwise, by our optimiser, in which a learned potential only chooses the next point. Each energy is then a single point from a fresh start, with its total moment held at a whole number. Where a closed shell on a slab had orbitals that polarise easily, or a narrow gap, a start with opposed moments was tried too, and a triplet if that won, if the gap was narrow or, in r²SCAN+rVV10, if one atom had filled and empty levels close together. A molecule with a small gap was tried at other total moments. Other methods began from r²SCAN+rVV10's moments, and on a slab kept an open shell's total. The lowest state is given, and that search can miss a lower one. The values in HSE06-D3(BJ), rev-vdW-DF2 and RPBE are such single points on r²SCAN+rVV10's structures, and not those methods' own minima or saddles. RPBE has no dispersion term, so can put a state that dispersion binds, as it does a large adsorbed molecule, far too high. Short launches in RPBE start each run, seed its spins, and print the charges of r²SCAN+rVV10's orbitals, which they then hold still. Their energies and forces, of which VASP can warn, aren't used. HSE06's exact exchange is on VASP's coarser grid (PRECFOCK = Fast), which by an estimate puts about 1% of such cases off by 0.02 to 0.05 eV, or over 10% of a small value.", "search": "Paths were searched with the potential PET-MAD (PET-MAD-S 1.6, learned from r²SCAN without spin), with D3(BJ) added. From 1 choice of reacting atoms it relaxed 109 poses with the bonds half made, tried to climb from 15 of them to saddles, and drove the bonds from 10 other starts, and found 19 paths, repeats included. 3 of the lowest paths were then tried in DFT. The record gives one that runs downhill from the gas if there is one, and otherwise the lowest, preferring those without side reactions. Each saddle has a negative curvature in DFT, and was followed down on both sides. A lower path, or another reaction altogether, may exist. Any barrier between the gas and the path's start wasn't searched for in DFT. Beside those counts, a second search from 35 new starts, with another learned potential, offered DFT one further path. The lowest product was also sought by a second search, from new starts.", "clusters": "A value “on a cluster” is the slab's in HSE06-D3(BJ), plus the named method's less HSE06-D3(BJ)'s on H10F4Ge5, which is cut from each structure around the reacting atoms, with H on its 9 cut bonds. A gas is its own cluster. Those runs are PySCF's, all-electron and scalar-relativistic (X2C), with density fitting and no counterpoise correction. The functionals are in x2c-TZVPPall with added diffuse functions, and the VV10 and rVV10 terms are evaluated on densities that were converged without them. Whatever the cluster leaves out, such as most of a molecule's binding by dispersion, stays the hybrid's. As a test of the cut, the change from r²SCAN+rVV10 to HSE06-D3(BJ) in the barrier differs by 0.02 eV between cluster and slab, or 1% of that value. In six steps of deposition, ωB97M-V's values on a cluster lay a mean 0.07 eV (6%) from its values on the whole slab in our DFT code, mostly binding more, and 0.19 eV (25%) for one adsorption.", "zero_point_terms": "They are harmonic, from the vibrations of 10 atoms at and around the reacting bonds, with all the others held. DFT's are from central differences of 0.03 Å, which soften the turning of an X–H, so that a free H₂'s or HF's reads up to about 200i cm⁻¹. "}, "known_errors": ["Where 17 saddles from the same search were set against experiments, mostly for small molecules on silicon and metals, r²SCAN+rVV10's energy from the gas was off by 0.38 eV on average (70% of their mean size), and too low in 16. Against seven measured activation energies of eliminations from silanes, halodisilanes and germanes in the gas, r²SCAN+rVV10 with zero-point terms was off by 0.18 eV on average (8%), and missed our mark on the changes between like reactions (0.28 eV off, or about 100% of their mean size). On those molecules ωB97M-V (7%) and CCSD(T) (5%) met our marks. The highest step of one atom's removal didn't predict the measured activation energies of eight whole etches of Si and SiO₂, and missed our mark. Three of those, all by halogens or their atoms, had a stage for which no path to a stable product was found, and the other five were off by 0.8 eV on average (about 80%). These checks, and any counts of repeated searches, are from calculations in our DFT code, another code. The quickest 26 of 28 steps that were searched afresh in both codes had the same sort of outcome, though in one a search found only a part of the path. Their r²SCAN+rVV10 barriers and other energies differed by a mean 0.018 eV (under 2%), and by at most 0.05 eV but for two reaction energies (0.13 and 0.28 eV), whose searches probably found different products. The other 2 weren't compared.", "In a random 44 steps with a whole barrier, a harder search from another seed moved that by a mean 0.04 eV (3%), and lowered no highest saddle by over 0.05 eV, but in two it found only a barrier 0.3 or 0.5 eV (5 or 48%) higher. Of eight with a partial or stray path, it lowered one by 1.05 eV (75% of those barriers' mean). Of 11 with no barrier, it gave a saddle in one. ", "Energies are electronic ones, extrapolated to no smearing, with no zero-point, thermal or entropy terms and no spin–orbit coupling. They hold for this slab and coverage, and the slab's size wasn't varied for this case."], "reacting_bonds": {"mechanism_searched": "The reacting Ge atom gains F, and the Ge atom from which it parts gains H.", "site_and_mechanism": "directly", "bonds_to_form": ["Ge72–F76", "Ge46–H77"], "bonds_to_break": ["F76–H77", "Ge72–Ge46"]}, "outcome": "One saddle was found on the path.", "values": [{"quantity": "barrier", "definition": "The energy of the saddle less that of the adsorbed complex. The path itself starts 0.21 eV above the latter, and no barrier between those two was calculated.", "eV": {"r²SCAN+rVV10": 1.99, "HSE06-D3(BJ)": 2.23, "rev-vdW-DF2": 1.99, "RPBE": 2.12, "ωB97M-V on a cluster": 2.31}, "agreement": "The slab's 3 methods with dispersion span 0.24 eV, or 12% of r²SCAN+rVV10's value.", "zero_point_term_to_add_eV": {"r²SCAN+rVV10": -0.14}}, {"quantity": "saddle's energy from the gas", "definition": "The energy of the saddle less that of the reactants apart. It's negative where the saddle lies below the gas's level.", "eV": {"r²SCAN+rVV10": 1.6, "HSE06-D3(BJ)": 1.9, "rev-vdW-DF2": 1.65, "RPBE": 2.04, "ωB97M-V on a cluster": 1.99}, "agreement": "The slab's 3 methods with dispersion agree on the sign, and span 0.30 eV, or 19% of r²SCAN+rVV10's value. RPBE, without dispersion, has the same sign as r²SCAN+rVV10.", "zero_point_term_to_add_eV": {"r²SCAN+rVV10": -0.08}}, {"quantity": "reverse barrier", "definition": "The energy of the saddle less that of the path's end.", "eV": {"r²SCAN+rVV10": 1.27, "HSE06-D3(BJ)": 1.4, "rev-vdW-DF2": 1.16, "RPBE": 1.45, "ωB97M-V on a cluster": 1.58}, "agreement": "The slab's 3 methods with dispersion span 0.24 eV, or 19% of r²SCAN+rVV10's value.", "zero_point_term_to_add_eV": {"r²SCAN+rVV10": -0.09}}, {"quantity": "adsorption energy", "definition": "The energy of the adsorbed complex less that of the reactants apart. It's negative where the gas binds, before it reacts. Only places near the reacting sites were searched.", "eV": {"r²SCAN+rVV10": -0.4, "HSE06-D3(BJ)": -0.32, "rev-vdW-DF2": -0.34, "RPBE": -0.08, "ωB97M-V on a cluster": -0.32}, "agreement": "The slab's 3 methods with dispersion agree on the sign, and span 0.08 eV, or 20% of r²SCAN+rVV10's value. RPBE, without dispersion, has the same sign as r²SCAN+rVV10.", "zero_point_term_to_add_eV": {"r²SCAN+rVV10": 0.06}}, {"quantity": "reaction energy", "definition": "The energy of the products apart less that of the reactants apart. It's negative where the step releases energy. The surface after was relaxed from this path's end, and may not be in its lowest form.", "eV": {"r²SCAN+rVV10": 0.52, "HSE06-D3(BJ)": 0.68, "rev-vdW-DF2": 0.65, "RPBE": 0.34, "ωB97M-V on a cluster": 0.56}, "agreement": "The slab's 3 methods with dispersion agree on the sign, and span 0.16 eV, or 31% of r²SCAN+rVV10's value. RPBE, without dispersion, has the same sign as r²SCAN+rVV10.", "zero_point_term_to_add_eV": {"r²SCAN+rVV10": 0.0}}, {"quantity": "reaction energy before anything leaves", "definition": "The energy of the path's end less that of the reactants apart.", "eV": {"r²SCAN+rVV10": 0.32, "HSE06-D3(BJ)": 0.5, "rev-vdW-DF2": 0.48, "RPBE": 0.59, "ωB97M-V on a cluster": 0.41}, "agreement": "The slab's 3 methods with dispersion agree on the sign, and span 0.18 eV, or 56% of r²SCAN+rVV10's value. RPBE, without dispersion, has the same sign as r²SCAN+rVV10.", "zero_point_term_to_add_eV": {"r²SCAN+rVV10": 0.02}}, {"quantity": "desorption energy of what leaves", "definition": "The energy of the products apart less that of the path's end. It includes the surface's relaxation afterwards, and no barrier to it was searched for.", "eV": {"r²SCAN+rVV10": 0.2, "HSE06-D3(BJ)": 0.19, "rev-vdW-DF2": 0.17, "RPBE": -0.24, "ωB97M-V on a cluster": 0.16}, "agreement": "The slab's 3 methods with dispersion agree on the sign, and span 0.03 eV, or 15% of r²SCAN+rVV10's value. RPBE, without dispersion, has the opposite sign to r²SCAN+rVV10.", "zero_point_term_to_add_eV": {"r²SCAN+rVV10": -0.01}}], "rate_constants": {"about": "log₁₀ of rates in s⁻¹ over one saddle at one site, by harmonic transition-state theory. Each takes its method's energies, and r²SCAN+rVV10's quantum vibrations of the atoms that the zero-point terms cover, with those under 50 cm⁻¹ raised to that. The spread is that of the methods with dispersion. It isn't the whole error, since tunnelling, other paths, anharmonic motion and the other atoms' entropy are left out. None is given where a barrier is too low for the theory, or from a molecule that the method binds by under 3kT. They haven't been checked against measurements, and aren't rates of growth or etching.", "tables": [{"of": "From the gas over the saddle. It's for a free site and an ideal gas at 1 Torr, and holds while adsorbed molecules mostly desorb again. None is given where they would mostly fill the site.", "rates": [{"celsius": 25, "log10_per_second": {"r²SCAN+rVV10": -22.9, "HSE06-D3(BJ)": -28.0, "rev-vdW-DF2": -23.7, "RPBE": -30.4, "ωB97M-V on a cluster": -29.5}, "spread_in_decades": 6.6}, {"celsius": 250, "log10_per_second": {"r²SCAN+rVV10": -12.0, "HSE06-D3(BJ)": -14.9, "rev-vdW-DF2": -12.5, "RPBE": -16.2, "ωB97M-V on a cluster": -15.7}, "spread_in_decades": 3.7}, {"celsius": 600, "log10_per_second": {"r²SCAN+rVV10": -6.1, "HSE06-D3(BJ)": -7.8, "rev-vdW-DF2": -6.4, "RPBE": -8.6, "ωB97M-V on a cluster": -8.3}, "spread_in_decades": 2.2}]}, {"of": "From the adsorbed complex over the saddle. The molecule can desorb instead, so this doesn't rank gases by how readily they react.", "rates": [{"celsius": 25, "log10_per_second": {"r²SCAN+rVV10": -19.3, "HSE06-D3(BJ)": -23.3, "rev-vdW-DF2": -19.3, "RPBE": null, "ωB97M-V on a cluster": -24.7}, "spread_in_decades": 5.4}, {"celsius": 250, "log10_per_second": {"r²SCAN+rVV10": -5.9, "HSE06-D3(BJ)": -8.2, "rev-vdW-DF2": -5.9, "RPBE": null, "ωB97M-V on a cluster": -9.0}, "spread_in_decades": 3.1}, {"celsius": 600, "log10_per_second": {"r²SCAN+rVV10": 1.2, "HSE06-D3(BJ)": -0.1, "rev-vdW-DF2": 1.2, "RPBE": null, "ωB97M-V on a cluster": -0.6}, "spread_in_decades": 1.8}]}, {"of": "Backwards from the path's end over the saddle. The molecule can desorb instead, so this doesn't rank gases by how readily they react.", "rates": [{"celsius": 25, "log10_per_second": {"r²SCAN+rVV10": -7.6, "HSE06-D3(BJ)": -9.8, "rev-vdW-DF2": -5.8, "RPBE": null, "ωB97M-V on a cluster": -12.8}, "spread_in_decades": 7.0}, {"celsius": 250, "log10_per_second": {"r²SCAN+rVV10": 1.1, "HSE06-D3(BJ)": -0.2, "rev-vdW-DF2": 2.2, "RPBE": null, "ωB97M-V on a cluster": -1.9}, "spread_in_decades": 4.1}]}]}, "notes": ["A separate search over sites and conformers found no product of this equation alone that lies more than 0.05 eV below this path's."], "states": {"about": "All of these are r²SCAN+rVV10's, unless a key names another method. An atom's number is its place in the cell, and a bonded neighbour is any atom within about 1.3 times the sum of the covalent radii, which at a saddle can be a mere contact. Energies count from the surface before the step, with any arriving gas far away. An imaginary wavenumber is from DFT's curvature along a direction that the optimiser's model gave, so its size is roughly a lower limit. Stiff vibrations are the harmonic ones above 1300 cm⁻¹, of the atoms around the reacting bonds alone. A slab's gap and edges are those of the whole thin slab at its k-points, surface states and underside included, so they aren't the material's own. Those points omit Γ, so they can overstate even the slab's gap, and serve only to compare states. Where a molecule has no bound empty level, its LUMO is a state of its box. The dipole is the whole cell's, and is positive where its positive end is on top. Bader's charges are left out where their basins were doubtful, and on a slab with covalent bonds between like atoms, where their signs can mislead. Hirshfeld's are on another scale, and are usually several times smaller. ", "in_order": [{"state": "the surface before the step", "is": "a minimum", "lengths_Å": {"Ge72–Ge46": 2.41}, "bonded_neighbours_Å": {"Ge46": "Ge72 2.41, Ge40 2.44, Ge39 2.44, Ge37 2.44", "Ge72": "F75 1.73, F73 1.73, F74 1.73, Ge46 2.41"}, "hirshfeld_charges_e": {"Ge46": 0.01, "Ge72": 0.5}, "gap_eV": {"r²SCAN+rVV10": 1.48, "HSE06-D3(BJ)": 1.82}, "band_edges_from_the_vacuum_eV": {"r²SCAN+rVV10": {"highest_filled": -5.56, "lowest_empty": -4.08}, "HSE06-D3(BJ)": {"highest_filled": -5.74, "lowest_empty": -3.93}}, "dipole_e_Å": -0.6}, {"state": "the arriving gas", "is": "a molecule of HF", "lengths_Å": {"F76–H77": 0.92}, "stiff_vibrations_per_cm": [4055], "bonded_neighbours_Å": {"F76": "H77 0.92", "H77": "F76 0.92"}, "hirshfeld_charges_e": {"F76": -0.22, "H77": 0.22}, "homo_lumo_gap_eV": {"r²SCAN+rVV10": 9.72, "HSE06-D3(BJ)": 10.73}}, {"state": "the adsorbed complex", "is": "a minimum off the path, the lowest that was found with the gas whole, which may lie at another site", "energy_eV": -0.4, "lengths_Å": {"F76–H77": 0.94, "H77–F75": 1.71, "F76–F75": 2.64}, "stiff_vibrations_per_cm": [3709], "bonded_neighbours_Å": {"F75": "Ge72 1.77", "F76": "H77 0.94", "H77": "F76 0.94"}, "hirshfeld_charges_e": {"F75": -0.2, "F76": -0.2, "H77": 0.14}, "gap_eV": {"r²SCAN+rVV10": 1.47, "HSE06-D3(BJ)": 1.81}, "dipole_e_Å": -0.6}, {"state": "the path's start", "is": "a minimum", "energy_eV": -0.18, "lengths_Å": {"Ge72–F76": 2.75, "Ge46–H77": 3.81, "F76–H77": 0.93, "Ge72–Ge46": 2.42}}, {"state": "the saddle", "is": "a saddle", "energy_eV": 1.6, "lengths_Å": {"Ge72–F76": 1.93, "Ge46–H77": 1.78, "F76–H77": 1.36, "Ge72–Ge46": 2.73}, "angles_deg": {"H77–F76–Ge72": 64, "Ge46–Ge72–F76": 83, "F76–H77–Ge46": 173, "Ge72–Ge46–H77": 41}, "imaginary_wavenumber_per_cm": 903, "bonded_neighbours_Å": {"Ge46": "H77 1.78, Ge40 2.44, Ge37 2.45, Ge39 2.47, Ge72 2.73", "Ge72": "F73 1.71, F75 1.71, F74 1.77, F76 1.93, H77 1.81, Ge46 2.73", "F76": "Ge72 1.93", "H77": "Ge46 1.78, Ge72 1.81"}, "hirshfeld_charges_e": {"Ge46": 0.03, "Ge72": 0.58, "F76": -0.19, "H77": 0.02}, "gap_eV": {"r²SCAN+rVV10": 1.49, "HSE06-D3(BJ)": 1.83}, "dipole_e_Å": -0.63}, {"state": "the path's end", "is": "a minimum", "energy_eV": 0.32, "lengths_Å": {"Ge72–F76": 1.71, "Ge46–H77": 1.56, "F76–H77": 2.43, "Ge72–Ge46": 3.67}, "stiff_vibrations_per_cm": [1991], "bonded_neighbours_Å": {"Ge46": "H77 1.56, Ge39 2.43, Ge37 2.43, Ge40 2.44", "Ge72": "F73 1.70, F75 1.70, F74 1.71, F76 1.71", "F76": "Ge72 1.71", "H77": "Ge46 1.56"}, "hirshfeld_charges_e": {"Ge46": 0.06, "Ge72": 0.73, "F76": -0.18, "H77": -0.09}, "gap_eV": {"r²SCAN+rVV10": 1.49, "HSE06-D3(BJ)": 1.82}, "dipole_e_Å": -0.31}, {"state": "the surface after the step", "is": "a minimum", "lengths_Å": {"Ge46–H77": 1.54}, "stiff_vibrations_per_cm": [2037], "bonded_neighbours_Å": {"Ge46": "H77 1.54, Ge39 2.44, Ge40 2.44, Ge37 2.44", "H77": "Ge46 1.54"}, "hirshfeld_charges_e": {"Ge46": 0.05, "H77": -0.06}, "gap_eV": {"r²SCAN+rVV10": 1.49, "HSE06-D3(BJ)": 1.82}, "band_edges_from_the_vacuum_eV": {"r²SCAN+rVV10": {"highest_filled": -4.69, "lowest_empty": -3.2}, "HSE06-D3(BJ)": {"highest_filled": -4.87, "lowest_empty": -3.06}}, "dipole_e_Å": 0.0}, {"state": "the leaving gas", "is": "a molecule of GeF₄", "lengths_Å": {"Ge72–F76": 1.69}, "bonded_neighbours_Å": {"Ge72": "F73 1.69, F76 1.69, F74 1.69, F75 1.69", "F76": "Ge72 1.69"}, "hirshfeld_charges_e": {"Ge72": 0.79, "F76": -0.2}, "homo_lumo_gap_eV": {"r²SCAN+rVV10": 8.15, "HSE06-D3(BJ)": 9.75}}]}, "structures": {"about": "Positions in Å of the reacting groups and the atoms that hold them, with the vacuum along +z. The minima and saddles are r²SCAN+rVV10's. The slab is periodic in its plane, so two bonded atoms may be printed a cell apart.", "the path's start": "Ge37 1.98 8.09 14.05; Ge39 3.99 4.57 14.09; Ge40 6.02 8.09 14.05; Ge46 4.00 6.91 14.76; Ge72 4.04 7.30 17.15; F73 5.48 6.87 18.01; F74 4.06 9.04 17.30; F75 2.70 6.90 18.16; F76 4.03 4.57 17.45; H77 4.89 4.22 17.32", "the saddle": "Ge37 1.95 8.11 14.07; Ge39 4.00 4.56 14.02; Ge40 6.05 8.10 14.07; Ge46 4.00 6.93 14.70; Ge72 4.02 7.36 17.40; F73 5.46 7.44 18.31; F74 4.02 9.04 16.85; F75 2.57 7.43 18.32; F76 4.02 5.43 17.45; H77 4.01 5.99 16.21", "the path's end": "Ge37 1.98 8.09 14.03; Ge39 4.00 4.59 14.03; Ge40 6.01 8.09 14.08; Ge46 3.98 6.91 14.74; Ge72 4.52 7.24 18.35; F73 5.01 7.53 19.95; F74 4.37 8.80 17.67; F75 3.05 6.39 18.48; F76 5.80 6.31 17.69; H77 3.88 6.84 16.29"}, "run_times": ["relaxations with the learned potential PET-MAD and D3(BJ) (75 atoms): 36 s on 8 vCPUs (AMD EPYC).", "search for the step's paths with the learned potential PET-MAD and D3(BJ) (77 atoms): 2,969 s on 16 vCPUs (AMD EPYC).", "starts for a second search with the learned potential PET-MAD and D3(BJ) (77 atoms): 236 s on 8 vCPUs (AMD EPYC).", "searches for saddles and their ends with a learned potential, and not DFT (77 atoms): 59 s on one shared H100.", "single points on a second search's paths with the learned potential PET-MAD and D3(BJ) (77 atoms): 44 s on 4 vCPUs (AMD EPYC).", "search for the lowest product with the learned potential PET-MAD and D3(BJ) (77 atoms): 84 s on 16 vCPUs (Intel Xeon).", "first guesses at the step's saddles with the learned potential PET-MAD and D3(BJ) (77 atoms): 151 s on 16 vCPUs (Intel Xeon).", "relaxations with a learned potential, and not DFT (72 atoms): 16 s on one shared H100.", "checks of the proposed structures with the learned potential PET-MAD and D3(BJ) (77 atoms): 30 s on 8 vCPUs (Intel Xeon).", "single points of a molecule or a capped cluster in HSE06-D3(BJ), ωB97M-V, r²SCAN+rVV10, in a triple-zeta basis, in PySCF, 4 runs (17 to 19 atoms): 138 to 184 s each on 16 vCPUs (AMD EPYC, Intel Xeon).", "single points of a molecule or a capped cluster in HSE06-D3(BJ), ωB97M-V, r²SCAN+rVV10, in a triple-zeta basis, in PySCF, 3 runs (2 to 14 atoms): 10 to 87 s each on 8 vCPUs (AMD EPYC)."]}